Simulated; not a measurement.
{"material": "amorphous Ti₀.₉Al₀.₁O₁.₉₅ on monolayer MoS₂", "family": "amorphous insulators on monolayer channels", "design": {"channel": "MoS2", "host": "Ti", "guest": "Al", "share": 0.1, "nitrogen": 0}, "what": "one cell of amorphous Ti₀.₉Al₀.₁O₁.₉₅", "formula": "Al4Ti32O70", "method": "Quenched from the melt with the learned potential PET-MAD, which also gave the vibrations, and relaxed with its cell in r²SCAN (our DFT code). The gap with vibrations is from one snapshot, so its difference from the gap at rest is noisy. A gap is at Γ. It passes over one filled level for every 20 anions, and up to as many empty ones that are spread over fewer than ten atoms. The number of empty levels that are passed over is 0 in r²SCAN, 0 in HSE06, and in dielectric-dependent PBE0 0 at rest and 4 in the snapshot. So those four gaps may not all end on the same level. With no empty level passed over in each, and the same filled ones, the gaps would be 3.37, 4.55, 5.06 and 4.52 eV. Our DFT code is version 0.2.0, and VASP is version 6.6.1, in our patched build r10. PET-MAD gives forces in two ways, as the gradient of its energy and by a quicker direct prediction, which needn't agree with it. This cell was quenched with the gradient, and the glasses in the method's own check against measurements with the direct forces. The optical permittivity is from r²SCAN in VASP.", "check_against_measurements": {"summary": "This method failed its check, against 20 barriers for holes by photoemission on MoS₂ and WS₂ of one or more layers. A change of insulator was 1.31 eV off (root mean square), where 0.5 was allowed and predicting no change gives 1.28. The values were 1.0 eV off, and the worst, one each of TiO₂ and ZnO, 2.5 eV. Three changes of channel on silica were 0.95 eV off, against 0.57. Six conduction edges by internal photoemission were from 0.4 eV too low to 1.4 eV too high. These figures are from before hydrogen was tethered to the anions in the melt. The channel's gap, which the barrier for electrons subtracts, is unchecked, as are the density, the permittivity and the bonds.", "properties": {}}, "caveats": ["By our own rule, a cell is partly crystallised if its cations' strongest Bragg peak is over half a perfect crystal's. Glassy ones have 0.15 to 0.4 of it, and some lie between.", "The hybrid's gaps of these glasses can miss those of real films by about 2 eV either way. Silica's is 9.9 eV against a measured 8.9 (Afanas'ev and Stesmans, 2000)."], "quench_ps": 14.4, "partly_crystallised": false, "density_g_cm3": 3.387, "optical_permittivity_zz": 4.472, "gap_ev": {"r2scan": 3.368, "hse06": 4.549, "dielectric_dependent_pbe0": 5.063, "dielectric_dependent_pbe0_with_vibrations": 4.766}, "cations": {"Al": {"anions_around": 4.25, "median_bond_angstrom": 1.775}, "Ti": {"anions_around": 5.375, "median_bond_angstrom": 1.922}}, "largest_force_left_ev_angstrom": 0.028, "structure_from_learned_potential": {"lattice_angstrom": [[11.059, 0.0, 0.0], [0.0, 11.059, 0.0], [0.0, 0.0, 11.059]], "sites_fractional": [["Ti", 0.5039, 0.9416, 0.8829], ["Ti", 0.1317, 0.1721, 0.5762], ["Al", 0.7326, 0.0081, 0.0476], ["O", 0.514, 0.2938, 0.699], ["O", 0.5657, 0.5979, 0.3938], ["Ti", 0.4971, 0.6403, 0.7645], ["O", 0.305, 0.7527, 0.4915], ["Ti", 0.0515, 0.4855, 0.0425], ["O", 0.165, 0.0996, 0.9708], ["O", 0.875, 0.9911, 0.7562], ["O", 0.0635, 0.578, 0.8703], ["O", 0.8536, 0.4001, 0.8362], ["O", 0.5957, 0.7554, 0.587], ["Ti", 0.4302, 0.1254, 0.6271], ["O", 0.5232, 0.0422, 0.7465], ["O", 0.5594, 0.3545, 0.9621], ["O", 0.1396, 0.3433, 0.1232], ["O", 0.0501, 0.8415, 0.8575], ["O", 0.9475, 0.1533, 0.9664], ["Ti", 0.0207, 0.0237, 0.0416], ["O", 0.0918, 0.3652, 0.9065], ["Ti", 0.8259, 0.2623, 0.9477], ["O", 0.7296, 0.1923, 0.836], ["O", 0.3582, 0.9963, 0.5458], ["O", 0.4172, 0.6081, 0.6147], ["Ti", 0.7774, 0.2757, 0.2142], ["Ti", 0.7785, 0.0796, 0.4737], ["Ti", 0.2426, 0.6672, 0.6315], ["O", 0.7945, 0.6427, 0.4989], ["Al", 0.5444, 0.4268, 0.103], ["Ti", 0.8254, 0.8402, 0.2283], ["O", 0.1574, 0.9002, 0.0607], ["O", 0.4107, 0.529, 0.8431], ["O", 0.7188, 0.1696, 0.3496], ["O", 0.509, 0.0677, 0.2837], ["O", 0.3794, 0.2848, 0.3346], ["Ti", 0.3041, 0.0286, 0.0751], ["O", 0.3167, 0.9479, 0.2261], ["O", 0.8473, 0.6724, 0.7764], ["Ti", 0.7431, 0.8145, 0.5206], ["Ti", 0.9586, 0.6571, 0.556], ["O", 0.8333, 0.3767, 0.0773], ["O", 0.9515, 0.5144, 0.6476], ["O", 0.4726, 0.9922, 0.053], ["Ti", 0.482, 0.7031, 0.4838], ["Ti", 0.9548, 0.6932, 0.8917], ["O", 0.991, 0.8028, 0.2428], ["Ti", 0.4602, 0.3694, 0.8402], ["O", 0.8765, 0.9313, 0.0674], ["O", 0.9249, 0.2423, 0.2585], ["Ti", 0.321, 0.906, 0.4207], ["O", 0.7443, 0.179, 0.6064], ["O", 0.6721, 0.9149, 0.1633], ["O", 0.3292, 0.2836, 0.89], ["O", 0.1672, 0.5749, 0.0979], ["Ti", 0.2347, 0.3032, 0.2743], ["Ti", 0.6909, 0.4972, 0.4345], ["O", 0.2065, 0.4588, 0.3234], ["O", 0.9047, 0.6171, 0.029], ["O", 0.655, 0.5406, 0.0976], ["O", 0.4639, 0.7557, 0.1601], ["O", 0.8993, 0.8268, 0.5799], ["O", 0.7278, 0.4287, 0.5992], ["Ti", 0.1102, 0.5817, 0.2795], ["O", 0.5315, 0.1633, 0.5104], ["Ti", 0.7892, 0.5079, 0.7354], ["Ti", 0.3437, 0.6501, 0.1303], ["O", 0.0867, 0.7407, 0.6403], ["O", 0.053, 0.0442, 0.2028], ["O", 0.2989, 0.1855, 0.1283], ["O", 0.5175, 0.7885, 0.8451], ["O", 0.0483, 0.6244, 0.429], ["Ti", 0.0034, 0.904, 0.6964], ["O", 0.3028, 0.718, 0.9846], ["Ti", 0.5333, 0.2192, 0.3342], ["Al", 0.016, 0.1372, 0.3284], ["O", 0.3262, 0.9574, 0.8966], ["Ti", 0.7229, 0.0551, 0.7479], ["O", 0.5923, 0.312, 0.2049], ["Ti", 0.14, 0.8675, 0.2383], ["O", 0.1931, 0.5092, 0.6721], ["O", 0.941, 0.0912, 0.4607], ["O", 0.2272, 0.7191, 0.2532], ["Ti", 0.0699, 0.4344, 0.7432], ["O", 0.7464, 0.163, 0.0823], ["O", 0.1451, 0.2082, 0.3919], ["Ti", 0.5076, 0.9111, 0.2132], ["O", 0.9829, 0.5096, 0.2068], ["O", 0.2867, 0.7555, 0.7561], ["O", 0.101, 0.0205, 0.6485], ["O", 0.5957, 0.3617, 0.4427], ["O", 0.0572, 0.2867, 0.66], ["O", 0.4811, 0.8451, 0.3773], ["O", 0.7771, 0.6933, 0.2369], ["Al", 0.6294, 0.2943, 0.5861], ["O", 0.7719, 0.445, 0.3001], ["O", 0.1581, 0.9295, 0.3903], ["Ti", 0.2278, 0.8257, 0.8989], ["O", 0.674, 0.9735, 0.9046], ["O", 0.7083, 0.9631, 0.5912], ["O", 0.2802, 0.2027, 0.6255], ["Ti", 0.2017, 0.2597, 0.9877], ["O", 0.7766, 0.9041, 0.3801], ["O", 0.6344, 0.5557, 0.7771], ["Ti", 0.8005, 0.5449, 0.1533], ["O", 0.4071, 0.5016, 0.13]]}, "structure_after_r2scan": {"lattice_angstrom": [[11.274, 0.128, 0.186], [0.128, 10.961, 0.099], [0.186, 0.099, 10.956]], "sites_fractional": [["Ti", 0.5004, 0.9404, 0.8847], ["Ti", 0.1603, 0.1685, 0.5807], ["Al", 0.732, 0.0104, 0.0466], ["O", 0.518, 0.2908, 0.701], ["O", 0.5765, 0.6104, 0.395], ["Ti", 0.5074, 0.6452, 0.7541], ["O", 0.3057, 0.7611, 0.4928], ["Ti", 0.0545, 0.486, 0.0382], ["O", 0.1657, 0.1008, 0.9734], ["O", 0.8787, 0.9867, 0.7568], ["O", 0.0646, 0.5734, 0.8645], ["O", 0.8524, 0.4028, 0.8338], ["O", 0.5869, 0.7563, 0.5941], ["Ti", 0.4303, 0.1322, 0.6309], ["O", 0.5126, 0.0395, 0.746], ["O", 0.5702, 0.3612, 0.9606], ["O", 0.1406, 0.3416, 0.1239], ["O", 0.0521, 0.8404, 0.8533], ["O", 0.9496, 0.1556, 0.9646], ["Ti", 0.0208, 0.0259, 0.0426], ["O", 0.097, 0.3603, 0.9019], ["Ti", 0.8252, 0.2633, 0.9461], ["O", 0.7371, 0.1915, 0.8361], ["O", 0.332, 0.0298, 0.5333], ["O", 0.418, 0.609, 0.6103], ["Ti", 0.778, 0.2757, 0.2168], ["Ti", 0.7674, 0.0683, 0.4706], ["Ti", 0.2481, 0.6671, 0.6315], ["O", 0.7935, 0.6363, 0.519], ["Al", 0.5505, 0.4348, 0.1015], ["Ti", 0.8201, 0.8413, 0.2302], ["O", 0.1555, 0.8967, 0.0625], ["O", 0.4222, 0.5321, 0.8378], ["O", 0.7121, 0.1663, 0.3471], ["O", 0.5051, 0.0742, 0.2753], ["O", 0.3744, 0.2821, 0.3382], ["Ti", 0.2984, 0.0238, 0.0776], ["O", 0.3085, 0.9469, 0.2334], ["O", 0.8574, 0.6736, 0.765], ["Ti", 0.7414, 0.8065, 0.5311], ["Ti", 0.9623, 0.6587, 0.5575], ["O", 0.8324, 0.3779, 0.0769], ["O", 0.9608, 0.5071, 0.6423], ["O", 0.4646, 0.9888, 0.0542], ["Ti", 0.482, 0.7114, 0.4828], ["Ti", 0.9577, 0.6926, 0.8827], ["O", 0.9827, 0.8129, 0.2476], ["Ti", 0.4673, 0.3708, 0.8439], ["O", 0.8748, 0.938, 0.0706], ["O", 0.922, 0.2416, 0.2636], ["Ti", 0.3108, 0.9182, 0.42], ["O", 0.7404, 0.1702, 0.6054], ["O", 0.6683, 0.9153, 0.163], ["O", 0.3412, 0.2868, 0.9045], ["O", 0.1669, 0.5719, 0.0923], ["Ti", 0.2335, 0.2928, 0.2749], ["Ti", 0.6922, 0.497, 0.4368], ["O", 0.198, 0.4484, 0.326], ["O", 0.9055, 0.6218, 0.025], ["O", 0.6581, 0.5485, 0.0951], ["O", 0.4575, 0.7574, 0.1695], ["O", 0.902, 0.828, 0.5722], ["O", 0.734, 0.4174, 0.5954], ["Ti", 0.1071, 0.5726, 0.2746], ["O", 0.5342, 0.1619, 0.5091], ["Ti", 0.7967, 0.5067, 0.7228], ["Ti", 0.344, 0.6534, 0.1336], ["O", 0.0885, 0.7379, 0.6359], ["O", 0.0548, 0.0466, 0.2036], ["O", 0.2938, 0.1788, 0.1345], ["O", 0.5168, 0.7866, 0.8461], ["O", 0.0387, 0.6267, 0.4198], ["Ti", 0.0068, 0.9013, 0.6879], ["O", 0.3071, 0.7188, 0.9851], ["Ti", 0.5303, 0.2226, 0.3338], ["Al", 0.0124, 0.134, 0.334], ["O", 0.3251, 0.956, 0.8972], ["Ti", 0.7305, 0.0514, 0.7506], ["O", 0.5937, 0.3189, 0.2071], ["Ti", 0.132, 0.8648, 0.2444], ["O", 0.2, 0.5055, 0.666], ["O", 0.923, 0.0702, 0.4499], ["O", 0.2173, 0.7132, 0.2522], ["Ti", 0.0786, 0.4286, 0.7359], ["O", 0.7466, 0.1649, 0.0833], ["O", 0.1427, 0.1971, 0.3963], ["Ti", 0.5063, 0.9145, 0.2153], ["O", 0.9821, 0.5069, 0.2011], ["O", 0.2833, 0.7585, 0.7541], ["O", 0.1042, 0.0208, 0.6468], ["O", 0.5923, 0.3679, 0.4456], ["O", 0.0672, 0.2811, 0.6509], ["O", 0.4761, 0.86, 0.3836], ["O", 0.7819, 0.6917, 0.2389], ["Al", 0.6315, 0.2905, 0.5848], ["O", 0.7721, 0.4447, 0.2996], ["O", 0.1488, 0.9232, 0.3974], ["Ti", 0.2272, 0.8266, 0.9006], ["O", 0.6686, 0.9752, 0.9066], ["O", 0.7075, 0.9533, 0.6049], ["O", 0.2902, 0.2209, 0.6512], ["Ti", 0.2046, 0.2606, 0.9885], ["O", 0.7586, 0.8951, 0.3859], ["O", 0.645, 0.5642, 0.7653], ["Ti", 0.8012, 0.5453, 0.1478], ["O", 0.4112, 0.5041, 0.1322]]}, "run_times": ["r²SCAN and HSE06 on the channel in our DFT code, 2 runs (3 to 12 atoms): 8 to 30 s each on 16 vCPUs (AMD EPYC, Intel Xeon).", "melt and quench of the film with PET-MAD, 16 runs (130 atoms): 1,498 to 1,637 s each on 4 vCPUs (AMD EPYC).", "relaxation of the sheet on the film with PET-MAD and D3, 16 runs (166 atoms): 417 to 901 s each on 4 vCPUs (AMD EPYC).", "r²SCAN+rVV10 relaxation of the stack in our DFT code, 16 runs (166 atoms): 62 to 197 s each on 16 vCPUs (AMD EPYC, Intel Xeon).", "melt, quench and vibrations of the glass with PET-MAD, on its energy's gradient, 6 runs (106 atoms): 1,972 to 2,192 s each on 4 vCPUs (Intel Xeon).", "r²SCAN relaxation of the glass in our DFT code, 6 runs (106 atoms): 150 to 600 s each on 16 vCPUs (AMD EPYC).", "levels of the glass in our DFT code, once with HSE06 and twice with dielectric-dependent PBE0, 6 runs (106 atoms): 259 to 404 s each on 16 vCPUs (AMD EPYC)."]}